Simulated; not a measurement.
{"material": "amorphous SiO₂/largely crystalline HfO₂ with an oxide layer of 75% Ta and 25% B", "family": "dipole layers between amorphous silica and largely crystalline hafnia", "design": {"dopant": "Ta", "codopant": "B", "share": 25}, "added_cations_1e14_per_cm2": {"B": 1.81, "Ta": 5.44}, "method": "Learned potentials made this structure. NEP89 quenched the two films, and PET-MAD relaxed them, and then, with every mass set to 25 u, melted the middle of the stack at 5000 K, held it at 3200 K for 4.5 ps, cooled it to 1400 K in 9 ps and then to 100 K, and relaxed it. r²SCAN at 500 eV (PAW, Γ point, dipole correction) then relaxed it for up to 12 steps, towards 0.12 eV/Å. Atoms tagged 0 stayed where the potentials put them, and those tagged 2 moved as one body. The undoped stacks' and crystalline oxides' values were calculated beforehand in the DFT code, with the same PAW files. A threshold shift is the vacuum step of a blank, which is the same stack with a layer of HfO₂, less this stack's.", "check_against_measurements": "This method missed its check: for six elements, differences between mean shifts were 0.32 V off, where 0.25 was allowed and predicting no change gives 0.44. That supports a large change's direction, and not its size. The other quantities are unchecked.", "limits": "There is no silicon channel, gate metal or fixed charge, and the layer was put at the interface by hand. The potentials have no explicit long-range electrostatics. PET-MAD's energies favour large dipoles more than r²SCAN's do, so it probably exaggerates differences between layers. The slab's free faces can set its gap. The melt's height is fixed by an assumed volume for each oxide, which the added thickness mostly repeats.", "note": "This is one small glass. Its step scatters from glass to glass by 0.6 to 1.2 V, depending on the layer, so only the mean of many is a prediction. A state's shares are as the DFT code divides it among the atoms, and another division would give other shares.", "zero_of_the_shifts": "The blank only adds HfO₂ to HfO₂, which should shift nothing, yet its vacuum step lies 0.26 ± 0.05 V from that of the stack with no layer, for an unknown cause. So the zero of these shifts is unsure by about that much, and those from the blank were mostly more negative than the measured ones. This layer's mean shift is negative from the blank and positive from the stack with no layer, so the calculation doesn't show which way it moves a threshold.", "threshold_shift_of_all_cells_V": {"mean": -0.189, "standard_error": 0.071, "cells": 127, "mean_from_the_stack_with_no_layer": 0.075}, "r2SCAN": {"vacuum_step_hafnia_less_silica_eV": -3.516, "slab_gap_eV": 0.58, "highest_filled_state_shares": {"O": 0.93, "Si": 0.07, "Hf": 0.0, "B": 0.0, "Ta": 0.0}, "lowest_empty_state_shares": {"O": 0.39, "Si": 0.0, "Hf": 0.56, "B": 0.0, "Ta": 0.05}, "threshold_shift_V": 2.099, "largest_force_left_eV_per_angstrom": 0.082, "dopants": {"B": {"effective_coordination_number": 2.96, "oxygen_bond_angstrom": 1.376, "share_of_its_oxygens_on_Si": 0.0, "share_of_its_oxygens_on_Hf": 0.8}, "Ta": {"effective_coordination_number": 4.66, "oxygen_bond_angstrom": 1.905, "share_of_its_oxygens_on_Si": 0.36, "share_of_its_oxygens_on_Hf": 0.48}}, "Si_O_Si_bridges": 43, "oxygens_on_one_Si": 10, "O_O_bonds": 0}, "structure_from_the_learned_potentials": {"cell_angstrom": [10.5, 10.5, 30.0], "elements": "O O O O O O Si O O O O O Si Si O O Si O O Si O O Si Si O O O Si O Si Si O O O O O Si O O O Si O O Si Si Si O Si Si Si Si Si O O Si Si O O O O O Si O O Si O O O O O O O Hf O Hf Hf O Hf Hf Hf O Hf O O O O O O O Hf Hf O Hf Hf O O O O Hf O O O Hf O O O O Hf O O O O O Hf O O O Hf Hf Hf O Hf O O O Hf Hf O O O O O O O O O O Hf Hf O O O Hf O B Ta O O O O O Ta O O O O O O B Ta Ta O O Ta O O O O Ta O", "tags": "11011101000011110100001111110101011001101010001011111001111110011000000121112121222212212121211121221121211211122111211112222122112212222121112211111111111111111111111111", "positions_angstrom": [[6.458, 1.818, 11.639], [4.945, 1.482, 13.94], [5.738, 10.232, 6.52], [6.806, 5.77, 13.513], [0.029, 1.432, 19.069], [4.783, 2.558, 9.804], [6.43, 6.566, 7.748], [1.708, 6.038, 12.047], [1.25, 0.537, 7.633], [0.655, 1.933, 5.513], [3.642, 8.702, 6.958], [6.142, 5.999, 9.27], [5.973, 5.01, 12.303], [5.18, 6.924, 10.228], [10.054, 1.301, 9.31], [6.458, 10.132, 12.859], [0.728, 7.141, 8.149], [2.205, 1.94, 9.667], [9.621, 7.134, 5.602], [8.644, 1.46, 8.487], [10.139, 5.967, 7.906], [3.02, 0.403, 5.84], [2.161, 5.898, 13.587], [0.062, 0.228, 13.41], [5.225, 8.023, 13.438], [7.714, 7.941, 12.333], [10.305, 7.765, 11.996], [9.143, 8.129, 13.03], [0.461, 9.756, 5.407], [6.264, 8.634, 12.349], [0.999, 1.764, 8.67], [4.917, 5.974, 11.536], [2.16, 6.698, 7.497], [0.907, 7.156, 9.734], [7.81, 2.498, 9.441], [4.944, 6.432, 7.034], [1.363, 0.512, 6.016], [6.965, 4.388, 11.208], [1.111, 0.278, 12.195], [7.773, 0.113, 8.261], [3.766, 1.376, 9.68], [8.379, 9.39, 6.091], [1.508, 4.946, 17.35], [7.14, 9.61, 7.148], [4.124, 10.233, 6.897], [3.674, 7.267, 7.669], [7.524, 1.83, 14.034], [10.28, 2.947, 6.497], [1.181, 7.377, 11.271], [3.839, 8.535, 14.057], [2.565, 10.063, 11.898], [7.476, 2.873, 10.961], [8.819, 2.832, 11.946], [0.056, 8.493, 7.554], [9.87, 8.713, 6.101], [6.32, 1.202, 13.109], [3.265, 9.841, 13.339], [2.256, 8.573, 11.358], [5.306, 3.848, 13.183], [0.908, 5.724, 14.651], [6.851, 4.964, 16.36], [9.252, 5.818, 6.55], [8.962, 2.128, 7.035], [5.706, 8.338, 10.86], [8.799, 2.732, 13.561], [9.746, 4.379, 5.906], [3.961, 7.389, 9.264], [6.796, 8.162, 7.811], [7.65, 5.815, 6.956], [4.055, 0.388, 8.391], [0.745, 3.134, 7.813], [3.6, 0.353, 10.988], [5.22, 6.648, 23.062], [8.611, 6.834, 20.842], [5.093, 0.096, 18.792], [8.59, 5.615, 19.103], [5.22, 2.764, 24.536], [6.972, 8.3, 20.506], [3.47, 4.06, 24.166], [1.744, 0.251, 19.277], [1.72, 2.765, 24.538], [6.972, 9.312, 24.163], [10.47, 0.282, 22.777], [6.97, 2.811, 22.581], [4.378, 6.313, 16.788], [5.223, 8.017, 24.534], [5.22, 10.457, 24.588], [1.819, 9.327, 20.778], [3.468, 2.81, 22.581], [1.983, 5.546, 19.257], [3.47, 9.311, 24.163], [5.324, 8.705, 17.841], [6.968, 4.061, 24.166], [10.291, 2.906, 20.45], [8.549, 1.624, 20.708], [1.507, 4.001, 20.391], [3.47, 0.283, 22.774], [0.238, 9.348, 18.888], [8.718, 6.647, 23.064], [10.474, 8.061, 22.577], [7.077, 9.944, 19.178], [8.748, 4.235, 20.726], [10.471, 9.308, 24.165], [1.713, 1.587, 20.939], [3.472, 5.533, 22.777], [0.055, 6.434, 19.07], [6.307, 2.012, 18.565], [1.72, 6.647, 23.061], [0.784, 10.322, 14.824], [8.814, 9.564, 17.223], [5.259, 2.153, 20.944], [8.721, 8.016, 24.535], [8.72, 10.458, 24.593], [7.04, 3.002, 20.41], [3.962, 8.943, 15.62], [10.281, 2.668, 16.491], [10.471, 2.808, 22.584], [9.077, 10.489, 19.052], [0.091, 8.067, 20.461], [3.372, 2.834, 20.458], [3.247, 9.445, 18.591], [5.222, 1.398, 23.063], [3.472, 8.06, 22.579], [1.72, 5.206, 24.589], [5.22, 5.207, 24.59], [5.271, 4.714, 17.573], [1.72, 1.397, 23.065], [8.722, 2.766, 24.538], [8.356, 1.698, 17.404], [9.352, 3.66, 18.456], [8.717, 5.206, 24.592], [6.969, 5.533, 22.776], [3.529, 1.392, 19.108], [6.974, 8.061, 22.578], [1.72, 8.015, 24.532], [6.973, 0.285, 22.776], [1.721, 10.456, 24.591], [3.569, 8.238, 20.534], [10.469, 4.061, 24.168], [5.088, 9.61, 20.555], [1.785, 6.78, 20.959], [9.238, 5.954, 16.786], [8.722, 1.398, 23.067], [10.468, 5.533, 22.778], [7.005, 1.413, 17.532], [4.11, 3.116, 14.46], [2.413, 2.239, 14.805], [7.106, 7.586, 15.763], [6.697, 4.63, 19.15], [9.312, 9.744, 13.269], [1.66, 7.68, 16.801], [7.183, 8.712, 17.181], [8.8, 4.145, 14.373], [2.813, 7.293, 14.043], [3.336, 6.987, 18.961], [5.314, 7.071, 20.939], [3.045, 4.618, 13.904], [1.796, 0.746, 17.224], [9.344, 2.725, 17.462], [3.572, 7.964, 17.184], [0.565, 6.192, 16.405], [6.379, 0.346, 16.944], [8.92, 9.3, 20.674], [7.904, 5.792, 15.019], [4.638, 3.393, 16.213], [7.494, 7.375, 18.612], [3.793, 4.309, 19.12], [10.139, 1.776, 13.888], [1.062, 1.44, 15.755], [9.204, 7.161, 14.328]]}, "structure_after_r2SCAN": {"cell_angstrom": [10.5, 10.5, 30.0], "elements": "O O O O O O Si O O O O O Si Si O O Si O O Si O O Si Si O O O Si O Si Si O O O O O Si O O O Si O O Si Si Si O Si Si Si Si Si O O Si Si O O O O O Si O O Si O O O O O O O Hf O Hf Hf O Hf Hf Hf O Hf O O O O O O O Hf Hf O Hf Hf O O O O Hf O O O Hf O O O O Hf O O O O O Hf O O O Hf Hf Hf O Hf O O O Hf Hf O O O O O O O O O O Hf Hf O O O Hf O B Ta O O O O O Ta O O O O O O B Ta Ta O O Ta O O O O Ta O", "tags": "11011101000011110100001111110101011001101010001011111001111110011000000121112121222212212121211121221121211211122111211112222122112212222121112211111111111111111111111111", "positions_angstrom": [[6.553, 1.739, 11.661], [5.036, 1.377, 13.927], [5.738, 10.232, 6.52], [6.919, 5.701, 13.511], [0.182, 1.285, 19.085], [4.784, 2.556, 9.92], [6.43, 6.566, 7.748], [1.773, 5.938, 12.004], [1.25, 0.537, 7.633], [0.655, 1.933, 5.513], [3.642, 8.702, 6.958], [6.142, 5.999, 9.27], [6.035, 4.96, 12.297], [5.174, 6.891, 10.226], [10.05, 1.296, 9.308], [6.572, 10.034, 12.875], [0.728, 7.141, 8.149], [2.201, 1.894, 9.677], [9.621, 7.134, 5.602], [8.644, 1.46, 8.487], [10.139, 5.967, 7.906], [3.02, 0.403, 5.84], [2.256, 5.76, 13.525], [0.139, 0.097, 13.414], [5.353, 7.926, 13.462], [7.806, 7.848, 12.311], [10.429, 7.711, 12.053], [9.223, 8.032, 13.031], [0.461, 9.756, 5.407], [6.356, 8.548, 12.342], [0.999, 1.764, 8.67], [4.962, 5.926, 11.557], [2.16, 6.698, 7.497], [0.896, 7.151, 9.736], [7.824, 2.504, 9.432], [4.944, 6.432, 7.034], [1.363, 0.512, 6.016], [7.03, 4.35, 11.213], [1.172, 0.122, 12.197], [7.773, 0.113, 8.261], [3.799, 1.396, 9.689], [8.379, 9.39, 6.091], [1.646, 4.805, 17.338], [7.14, 9.61, 7.148], [4.124, 10.233, 6.897], [3.674, 7.267, 7.669], [7.625, 1.708, 14.05], [10.28, 2.947, 6.497], [1.258, 7.3, 11.256], [3.935, 8.406, 14.028], [2.649, 9.957, 11.871], [7.507, 2.826, 10.954], [8.868, 2.769, 11.945], [0.056, 8.493, 7.554], [9.87, 8.713, 6.101], [6.42, 1.101, 13.107], [3.353, 9.711, 13.321], [2.377, 8.445, 11.368], [5.45, 3.799, 13.246], [1.021, 5.587, 14.623], [7.003, 4.854, 16.385], [9.252, 5.818, 6.55], [8.962, 2.128, 7.035], [5.744, 8.28, 10.876], [8.889, 2.605, 13.543], [9.746, 4.379, 5.906], [3.961, 7.389, 9.264], [6.796, 8.162, 7.811], [7.65, 5.815, 6.956], [4.055, 0.388, 8.391], [0.745, 3.134, 7.813], [3.628, 0.294, 10.971], [5.386, 6.504, 23.058], [8.764, 6.683, 20.843], [5.247, -0.056, 18.778], [8.734, 5.477, 19.077], [5.385, 2.62, 24.532], [7.126, 8.155, 20.493], [3.635, 3.916, 24.162], [1.895, 0.101, 19.274], [1.886, 2.621, 24.534], [7.136, 9.167, 24.159], [10.636, 0.137, 22.773], [7.135, 2.666, 22.577], [4.517, 6.174, 16.78], [5.388, 7.872, 24.529], [5.385, 10.312, 24.584], [1.977, 9.175, 20.784], [3.633, 2.665, 22.577], [2.144, 5.386, 19.229], [3.635, 9.167, 24.159], [5.473, 8.562, 17.835], [7.133, 3.916, 24.161], [10.444, 2.776, 20.444], [8.704, 1.48, 20.716], [1.663, 3.843, 20.367], [3.635, 0.138, 22.77], [0.386, 9.195, 18.904], [8.883, 6.502, 23.059], [10.639, 7.917, 22.573], [7.231, 9.801, 19.187], [8.911, 4.094, 20.738], [10.636, 9.164, 24.16], [1.888, 1.436, 20.943], [3.636, 5.389, 22.772], [0.206, 6.28, 19.087], [6.46, 1.873, 18.552], [1.885, 6.502, 23.057], [0.888, 10.188, 14.818], [8.98, 9.405, 17.242], [5.424, 2.009, 20.939], [8.886, 7.871, 24.53], [8.885, 10.313, 24.588], [7.204, 2.87, 20.393], [4.059, 8.81, 15.605], [10.418, 2.544, 16.501], [10.636, 2.664, 22.579], [9.229, 10.341, 19.062], [0.241, 7.907, 20.452], [3.537, 2.681, 20.437], [3.395, 9.294, 18.592], [5.386, 1.253, 23.059], [3.636, 7.916, 22.575], [1.885, 5.062, 24.584], [5.385, 5.062, 24.586], [5.422, 4.578, 17.542], [1.885, 1.252, 23.061], [8.887, 2.622, 24.534], [8.522, 1.527, 17.421], [9.466, 3.499, 18.474], [8.882, 5.062, 24.588], [7.134, 5.388, 22.772], [3.678, 1.245, 19.094], [7.139, 7.917, 22.574], [1.885, 7.871, 24.528], [7.138, 0.14, 22.771], [1.886, 10.312, 24.587], [3.717, 8.084, 20.519], [10.634, 3.916, 24.163], [5.24, 9.458, 20.542], [1.954, 6.618, 20.959], [9.388, 5.822, 16.796], [8.887, 1.254, 23.062], [10.633, 5.389, 22.774], [7.165, 1.265, 17.529], [4.217, 3.008, 14.437], [2.524, 2.114, 14.834], [7.245, 7.454, 15.77], [6.846, 4.491, 19.158], [9.365, 9.634, 13.344], [1.805, 7.537, 16.802], [7.334, 8.582, 17.168], [8.911, 4.008, 14.389], [2.949, 7.128, 14.025], [3.478, 6.841, 18.956], [5.471, 6.919, 20.944], [3.111, 4.454, 13.81], [1.902, 0.575, 17.222], [9.487, 2.579, 17.466], [3.717, 7.829, 17.162], [0.708, 6.057, 16.38], [6.544, 0.194, 16.946], [9.073, 9.144, 20.682], [8.037, 5.653, 14.983], [4.742, 3.284, 16.204], [7.64, 7.237, 18.614], [3.945, 4.165, 19.122], [10.23, 1.653, 13.88], [1.179, 1.296, 15.75], [9.298, 7.03, 14.316]]}, "run_times": ["melt and quench of 2 cells with the learned potential PET-MAD, 64 runs (170 atoms): 2,229 to 7,857 s each on 4 vCPUs (AMD EPYC, Intel Xeon).", "r²SCAN relaxation, 128 runs (170 atoms): 117 to 1,176 s each on 16 vCPUs (AMD EPYC, Intel Xeon).", "HSE06 single point, 4 runs (170 atoms): 427 to 1,407 s each on 16 vCPUs (AMD EPYC, Intel Xeon)."]}